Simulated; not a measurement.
{"formula": "ScInO3", "space_group": "R-3", "property": "point defect", "of": {"defect": "In on Sc's site"}, "method": {"name": "DD-RSH-CAM supercell at one k-point, with the atoms held where r²SCAN left them after a search in PBEsol, and corrected for its size", "program": "VASP 6.6.1, with our DFT code for the band gap and the permittivities, and pydefect 0.10.1 for the correction", "known_error": "This sort of defect wasn't checked systematically, but donors' levels deeper than 0.1 eV were 0.4 eV from measured ones on average, and anion vacancies' 0.2 eV."}, "notes": ["Charges from +2 to −2 were calculated, in a supercell of 60 atoms whose images lie 9.6 Å apart. There, at one mean-value k-point, away from Γ, VASP relaxed 16 defect structures with PBEsol, and then, with r²SCAN, the best at each charge that the defect held. A relaxation stops, often at its first step in the second functional, once it is predicted to gain under 4 meV more in the first or 8 meV in the second, and that gain is counted. One that runs out of steps may have up to 50 meV left. The size correction (after Kumagai and Oba) uses a static permittivity of 14.4 to 16.0 by axis.", "An electron that might trap itself beside it wasn't sought. Only the nearest neighbours are listed, so longer bonds may be left out.", "In our tests on nine oxides of Zn, Cd or main-group metals, DD-RSH-CAM's gap was always wider than the measured one, by 0.7 eV on average. So this gap may be too wide, and levels may lie nearer one edge or both than is given.", "The remaining notes are on the crystal's structure and ground state.", "The gap in r²SCAN is typically 20 to 30% too narrow, by our tests."], "caution": "Some of these results are doubtful; see the notes after them.", "values": {"host_band_gap_eV": 5.92, "stable_charges": null, "transition_levels": [{"charges": "+1/0", "above_valence_band_eV": null, "below_conduction_band_eV": null}]}, "structure": {"cell": {"a": 5.418, "c": 14.408}, "sites": [["Sc", "6c", 0, 0, 0.1455], ["In", "6c", 0, 0, 0.3579], ["O", "18f", 0.0082, 0.3029, 0.7519]], "relaxed_in": "r²SCAN", "starting_structure": "a calculated one from the Open Quantum Materials Database"}, "ground_state": {"method": "r²SCAN", "program": "our DFT code", "energy_above_hull_meV_per_atom": 37, "magnetic_order": "none"}, "notes_on_the_results": {"notes": ["VASP then ran DD-RSH-CAM on two of the defect's structures and on the perfect cell, with the atoms held. Those are the states that were stable in r²SCAN or might become so, and the hybrid hasn't tested any other charge. The valence-band top is the perfect cell's highest level, moved by r²SCAN's step from its k-point to the true top, and the gap of 5.9 eV is DD-RSH-CAM's by our DFT code. DD-RSH-CAM's share of exact exchange falls from 100% at short range to 23% at long range, which is the inverse of the crystal's electronic permittivity, and is half way between at 0.3 Å.", "The study in r²SCAN has these doubts. A hole traps itself beside it by 0.43 eV, and in the perfect crystal by 0.43 eV, so the defect hardly binds it, and the energy and levels at a charge of +1 aren't counted. The hybrid ran only on its structures, so a level beside a charge of +1 isn't settled here either.", "As the Fermi level rises through the gap, the defect's charge seems to go from +1 to 0. (+1/0) isn't settled, and came out 1.12 eV above the valence-band top and 4.81 eV below the conduction-band bottom. No negative state was found to be stable in the gap.", "Counting from the valence-band top, the study from r²SCAN's energies, in HSE06's gap of 4.9 eV, has (+1/0) at 0.43 eV. That puts (+1/0) 4.45 eV below HSE06's conduction-band bottom. That study's energy at a charge of +1 isn't plain r²SCAN's, whose self-interaction tends to spread a carrier. The trapped hole's energy is taken from its orbital, as calculated in the same structure without that carrier. Not all of that study's levels are settled.", "At a charge of 0, it has 6 O at 2.11 to 2.25 Å, where Sc had 6 O at 2.07 to 2.19 Å. At a charge of +1, with one unpaired electron and 76% of the atoms' spin on one O, it has 6 O at 2.08 to 2.42 Å, where Sc had 6 O at 2.07 to 2.19 Å.", "At a charge of +1, DD-RSH-CAM leaves a force of 0.8 eV/Å, net of any in the perfect cell, on an atom, so that state might gain up to some tenths of an eV by relaxing. With self-interaction taken out, the study in r²SCAN traps a hole 0.43 eV from the valence-band top, at a charge of +1. Methods can differ by half an eV or more on such a carrier, even on one structure."]}, "run_times": {"this_property": ["Our DFT code, r²SCAN DFPT permittivity and Born charges with their ground state (10 atoms, 98 k-points, further k-points of its own for the field's response): 8 s on 16 vCPUs (AMD EPYC).", "Our DFT code, RPA@r²SCAN dielectric matrix at one q-point with its ground state (10 atoms, 4 k-points, 1,096 empty bands, 150 eV screening cutoff): 15 s on 16 vCPUs (AMD EPYC).", "Our DFT code, DD-RSH-CAM single point (10 atoms, 50 k-points): 16 s on 16 vCPUs (Intel Xeon).", "Our DFT code, DD-RSH-CAM's screened stand-in single point with band energies (10 atoms, 50 k-points, bands at 2 k-points): 34 s on 16 vCPUs (AMD EPYC).", "Our DFT code, r²SCAN single point (10 atoms, 98 k-points): 6 s on 4 vCPUs (Intel Xeon 6975P-C).", "Our DFT code, HSE06 single point with band energies (10 atoms, 50 k-points, bands at 2 k-points): 25 s on 16 vCPUs (AMD EPYC).", "Our DFT code, r²SCAN single point with band energies (10 atoms, 196 k-points, bands at 4 k-points): 4 s on 4 vCPUs (AMD EPYC 9R45).", "Our DFT code, r²SCAN DFPT Γ-point phonons, permittivity and Born charges with their ground state (10 atoms, 98 k-points, further k-points of its own for the field's response): 34 s on 4 vCPUs (Intel Xeon Platinum 8488C).", "pydefect, finite-size charge corrections, 19 runs: 2 to 3 s each on 4 vCPUs (AMD EPYC), summing to 44 s.", "Its runs, timed or not, include those on the perfect crystal, and the semilocal search for the defect's structures."]}}